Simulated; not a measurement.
{"material": "amorphous In₁₀Sb₈Te₈₂", "family": "selector and phase-change alloys", "design": {"base": "Te", "second": "In", "second_percent": 10, "third": "Sb", "third_percent": 8, "fourth": null, "fourth_percent": 0}, "nominal_atomic_percent": {"In": 10.0, "Sb": 8.0, "Te": 82.0}, "method": "One cell of this glass. A learned potential (a NEP) made a melt of about 100 atoms at 1400 K. The DFT code then cooled it on r²SCAN+rVV10's own forces, from 1200 to 300 K at 14 K/ps under 0.3 GPa, at Γ, with large-core PAW datasets, a cutoff of 300 eV, a smearing of 0.15 eV, steps of 12 fs and a loose convergence of the electrons. It then relaxed the atoms and the volume at 0 K, with its usual datasets. One cell's values scatter about the glass's. The load was chosen to bring six trial glasses near their measured densities when a learned potential cooled them. So fast a quench leaves more disorder than a real glass has, and the composition may really crystallise or unmix. The DFT code calculated the cells in r²SCAN+rVV10 at Γ, without spin. A cell counts as relaxed if no force is over 0.15 eV/Å. A learned potential proposes how the ions follow a strain or a field, and directions in which it slides are pinned. That can leave one cell's modulus a fifth too high. The moduli are Voigt's averages, an upper bound. Neighbours are counted within 0.4 Å of the sum of their covalent radii but not across four-membered rings, and their means are over the atoms. The mean bond length averages each kind of bond's median. The formation energy is from the elements' crystals, in the same build and at the same cutoff but on their own k-meshes, with no correction. The electrons' responses are plain r²SCAN's. ε∞ and the Born charges are by perturbation theory, on a shifted 2×2×2 mesh. The spectrum is the DFT code's, of independent electrons on a 2×2×2 mesh, with the empty bands raised by HSE06's shift. Tauc's line is fitted where α is 100,000 to 400,000 per cm. The index is at 1550 nm, from that spectrum alone. The index leaves out the defects' absorption, below the Tauc gap or under 0.25 eV in r²SCAN. From that cut up to the foot of the range of Tauc's fit, or to 0.2 eV above the cut if that is higher, ε₂ is capped by a curve of Tauc's form, (1 − cut/E)², which is scaled to meet the spectrum there, so that ε₂ falls to zero with no step. That shape is a choice. The cut, and the share of ε₂ that the cap keeps, are the whole glass's. A nearly gapless cell's index can be a fifth from the others'. In plain r²SCAN this cell's gap is 0.77 eV at Γ, but 0.62 eV on the spectrum's mesh, so a gap at Γ overstates its band gap.", "check_against_measurements": "None of these values has been checked against measurements.", "atoms_in_the_cell": {"In": 10, "Sb": 8, "Te": 82}, "density_g_per_cm3": 5.598, "youngs_modulus_gpa": null, "mean_coordination": 2.56, "mean_bond_length_angstrom": 2.835, "formation_energy_ev_per_atom": -0.015, "static_dielectric_constant": 32.742, "refractive_index": 4.059, "tauc_gap_ev": 0.909, "bulk_modulus_gpa": null, "shear_modulus_gpa": null, "electronic_dielectric_constant": 14.928, "hse06_gap_between_levels_at_gamma_ev": 1.082, "failures": [], "structure_relaxed_by_dft": {"cubic_cell_side_angstrom": 15.513, "positions_angstrom": {"In": [[12.415, 6.891, 1.87], [7.93, 12.412, 1.834], [4.728, 8.868, 1.755], [14.881, 3.824, 0.883], [4.123, 6.956, 5.448], [9.136, 11.152, 10.396], [9.551, 11.956, 13.844], [11.633, 14.205, 1.669], [3.966, 7.554, 13.463], [7.736, 6.267, 3.354]], "Sb": [[5.354, 14.821, 5.679], [14.727, 12.183, 11.44], [5.492, 4.219, 14.803], [6.12, 8.332, 8.95], [1.746, 13.011, 0.404], [3.269, 4.761, 10.877], [6.673, 4.642, 7.485], [11.941, 2.764, 10.673]], "Te": [[14.706, 10.576, 1.021], [0.595, 6.181, 7.174], [1.154, 6.565, 10.483], [7.765, 15.044, 2.649], [6.851, 11.512, 14.845], [13.206, 0.814, 9.087], [8.382, 3.208, 15.437], [10.59, 11.698, 0.905], [13.327, 2.848, 3.137], [15.218, 9.888, 8.866], [4.8, 11.124, 3.454], [2.968, 2.359, 3.742], [6.603, 6.63, 13.925], [10.238, 6.662, 0.106], [3.871, 5.053, 7.471], [10.71, 2.538, 1.615], [7.654, 14.913, 7.242], [1.588, 1.874, 8.113], [14.314, 15.343, 12.334], [3.704, 14.782, 8.133], [5.881, 1.878, 12.638], [10.776, 8.518, 5.39], [14.54, 3.456, 13.637], [7.91, 10.376, 3.776], [14.054, 12.821, 2.577], [12.38, 7.194, 7.341], [14.837, 3.607, 7.58], [12.483, 9.276, 3.379], [5.339, 13.607, 13.742], [0.23, 15.143, 1.639], [12.733, 8.866, 9.511], [8.09, 12.216, 6.48], [15.042, 6.64, 0.927], [9.81, 6.492, 8.893], [9.996, 9.546, 12.564], [14.861, 9.463, 12.577], [13.253, 5.774, 12.929], [4.084, 14.57, 0.529], [6.289, 2.022, 8.669], [0.804, 1.318, 5.117], [12.182, 5.157, 4.278], [10.183, 14.713, 4.039], [1.182, 0.118, 13.722], [7.614, 8.533, 1.587], [1.821, 2.38, 10.847], [8.054, 2.442, 10.895], [13.867, 4.794, 10.114], [11.229, 13.044, 9.99], [7.461, 13.513, 10.957], [6.09, 9.945, 11.294], [11.573, 1.028, 6.824], [4.966, 12.093, 9.68], [2.768, 4.948, 13.73], [13.335, 13.078, 13.736], [0.863, 8.092, 3.506], [2.127, 8.855, 5.955], [7.106, 5.864, 10.047], [5.505, 11.293, 7.055], [5.256, 2.067, 5.648], [9.977, 14.256, 12.195], [15.477, 5.632, 4.466], [6.825, 7.527, 5.708], [1.568, 14.101, 4.629], [3.527, 6.366, 2.684], [13.236, 14.591, 5.714], [8.842, 9.249, 8.309], [5.71, 4.547, 2.421], [2.69, 14.639, 11.575], [1.694, 13.101, 7.229], [12.876, 9.987, 14.392], [9.469, 4.256, 4.2], [2.058, 11.471, 2.9], [11.967, 0.769, 15.389], [3.031, 9.507, 15.178], [14.538, 10.723, 6.298], [1.741, 2.298, 1.072], [3.337, 8.373, 10.805], [12.199, 12.109, 6.549], [1.939, 12.037, 12.211], [7.288, 0.705, 14.74], [10.721, 4.748, 13.702], [10.167, 3.434, 8.621]]}}, "notes_on_the_results": {"why_null": "Values of youngs_modulus_gpa, bulk_modulus_gpa and shear_modulus_gpa that aren't known to be sound are left out."}, "run_times": ["melt and quench on a learned NEP in LAMMPS, and an anneal on PET-MAD-S 1.6, of which only 4 hot melts are used here, 6 runs (100 atoms): 915 to 988 s each on 4 vCPUs (AMD EPYC).", "r²SCAN+rVV10 dynamics in the DFT code, for one of a quench's four stages, 16 runs (100 atoms): 172 to 348 s each on one H100.", "r²SCAN+rVV10 relaxation, 4 runs (100 atoms): 113 to 807 s each on 8 vCPUs (AMD EPYC, Intel Xeon).", "r²SCAN optical spectrum and HSE06 levels in the DFT code, 4 runs (100 atoms): 138 to 276 s each on 16 vCPUs (AMD EPYC, Intel Xeon).", "r²SCAN+rVV10 elastic constants in the DFT code, with the ions' moves proposed by the learned potential PET-MAD-S 1.6, 4 runs (100 atoms): 189 to 322 s each on 16 vCPUs (AMD EPYC, Intel Xeon).", "r²SCAN response to a field in the DFT code, 3 runs (100 atoms): 27 to 46 s each on one H100.", "r²SCAN+rVV10 force constants in the DFT code, along moves proposed by the learned potential PET-MAD-S 1.6, 3 runs (100 atoms): 132 to 149 s each on 16 vCPUs (AMD EPYC, Intel Xeon)."]}